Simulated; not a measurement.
{"formula": "Cd3ZnTe4", "space_group": "I-42m", "property": "point defect", "of": {"defect": "F on Te's site"}, "method": {"name": "HSE06 supercell at one k-point, with the atoms held where r²SCAN+rVV10 left them after a search in PBEsol, and corrected for its size", "program": "VASP 6.6.1, with our DFT code for the band gap and the permittivities, and pydefect 0.10.1 for the correction", "known_error": "Twenty donors' levels were 0.13 eV from measured ones on average, but the eight deeper than 0.1 eV were 0.3 off and the worst 1.2."}, "notes": ["Charges from +1 to −3 were calculated, in a supercell of 48 atoms whose images lie 12.0 Å apart. There, at one mean-value k-point, away from Γ, VASP relaxed 16 defect structures with PBEsol, and then, with r²SCAN+rVV10, the best at each charge that the defect held. A relaxation stops, often at its first step in the second functional, once it is predicted to gain under 4 meV more in the first or 8 meV in the second, and that gain is counted. One that runs out of steps may have up to 50 meV left. The size correction (after Kumagai and Oba) uses a static permittivity of 10.4 to 10.5 by axis.", "Only the nearest neighbours are listed, so longer bonds may be left out.", "The remaining notes are on the crystal's structure and ground state.", "The gap in r²SCAN+rVV10 is typically 20 to 30% too narrow, by our tests.", "With spin–orbit coupling a gap in r²SCAN+rVV10 is usually too narrow, so it needn't be nearer the real one than the gap without."], "values": {"host_band_gap_eV": 1.71, "stable_charges": [1, -1], "transition_levels": [{"charges": "+1/-1", "above_valence_band_eV": 1.28, "below_conduction_band_eV": 0.43}]}, "structure": {"cell": {"a": 6.409, "c": 12.79}, "sites": [["Cd", "2a", 0, 0, 0], ["Cd", "4d", 0, 0.5, 0.25], ["Zn", "2b", 0, 0, 0.5], ["Te", "8i", 0.2377, 0.2377, 0.3803]], "relaxed_in": "r²SCAN+rVV10", "starting_structure": "a calculated one from the Alexandria database"}, "ground_state": {"method": "r²SCAN+rVV10", "program": "our DFT code", "energy_above_hull_meV_per_atom": 4, "magnetic_order": "none"}, "notes_on_the_results": {"notes": ["VASP then ran HSE06 on three of the defect's structures and on the perfect cell, with the atoms held. Those are the states that were stable in r²SCAN or might become so, and the hybrid hasn't tested any other charge. The valence-band top is the perfect cell's highest level, moved by r²SCAN's step from its k-point to the true top, and the gap of 1.7 eV is HSE06's by our DFT code. These values leave out spin–orbit coupling, which narrows the ground state's gap by 0.27 eV.", "As the Fermi level rises through the gap, the defect's charge goes from +1 to −1. (+1/−1) lies 1.28 eV above the valence-band top and 0.43 eV below the conduction-band bottom. It takes more than one electron at once (negative U), and there the charge 0 lies 0.40 eV higher.", "Counting from the valence-band top, the study from r²SCAN+rVV10's energies, in the same gap, has (+1/−1) at 1.03 eV.", "At a charge of +1, it has 1 Zn at 2.00 Å and 2 Cd at 2.59 to 2.66 Å, where Te had 1 Zn at 2.64 Å and 3 Cd at 2.82 Å (of which 1 Cd is now 4.21 Å away), and lies 0.7 Å off the site, and one Cd atom has moved 0.7 Å away from the defect's site. At a charge of −1, it has 1 Zn at 1.96 Å and 2 Cd at 2.44 to 2.51 Å, where Te had 1 Zn at 2.64 Å and 3 Cd at 2.82 Å (of which 1 Cd is now 3.22 Å away), and lies 1.2 Å off the site, and 3 Cd atoms have moved 0.8 to 0.9 Å towards the defect's site."]}, "run_times": {"this_property": ["Our DFT code, r²SCAN single point, 2 runs (8 atoms): 5 s (32 k-points) and 12 s (147 k-points) on 4 vCPUs (Intel Xeon).", "Our DFT code, r²SCAN single point with band energies, 3 runs (8 atoms): from 6 s (32 k-points, bands at 3 k-points) to 19 s (32 k-points, bands at 39 k-points) on 4 vCPUs, summing to 40 s.", "Our DFT code, HSE06 single point (8 atoms, 75 k-points): 46 s on 16 vCPUs (Intel Xeon).", "Our DFT code, r²SCAN DFPT Γ-point phonons, permittivity and Born charges with their ground state (8 atoms, 5×5×5 k-mesh, 7×7×7 k-mesh for the density and further k-points of its own for the field's response): 4.1 min on 4 vCPUs (Intel Xeon 6975P-C).", "pydefect, finite-size charge corrections, 19 runs: 2 to 3 s each on 4 vCPUs (AMD EPYC), summing to 48 s.", "Its runs, timed or not, include those on the perfect crystal, and the semilocal search for the defect's structures."]}}